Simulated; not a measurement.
{"material": "amorphous Ta₀.₈Hf₀.₂O₂.₀₆N₀.₂₃ on GaN", "family": "amorphous insulators on GaN and silicon carbide", "design": {"channel": "GaN", "host": "Ta", "guest": "Hf", "share": 0.2, "nitrogen": 0.1}, "what": "one periodic stack of amorphous Ta₀.₈Hf₀.₂O₂.₀₆N₀.₂₃ and GaN(0001), with two interfaces", "formula": "Ga120Hf6Ta24H18N128O69", "method": "Quenched from the melt with the learned potential PET-MAD, and partly relaxed in r²SCAN with the channel's inner planes held. The barriers use this stack's line-up, HSE06 edges for the channel, and dielectric-dependent PBE0 edges for the vibrating glass. The channel is two mirrored halves, whose backs are capped with hydrogen and face each other across a gap.", "check_against_measurements": {"summary": "Barriers for holes were compared with 18 photoemission values from three groups, mostly of simple oxides on GaN. A change of insulator within one group's values was 0.63 eV off, against 1.03 eV for predicting no change, but among the metal oxides alone it was hardly better than predicting no change. Barriers for electrons failed the same check (1.6 eV off, no better than no change), and oxynitrides, the interface's own dipole and the other properties are unchecked.", "properties": {"barrier for holes": {"bar": "missed, with an error in a change of 0.63 eV, where 0.5 was allowed and predicting no change gives 1.03", "least_change_taken_as_resolved": "0.65 eV"}}, "failed": {"barrier for electrons": "an error in a change of 1.63 eV, against a bar of 0.50 and 1.60 for predicting no change"}}, "known_limit": "Against 12 measured cases on GaN and SiC, ten of this method's conduction edges were within about 0.8 eV, as often high as low. MgO's was about 3 eV too low, and that of an oxide of Al and Ti 1.5 eV too high. So a change in the barrier for electrons between insulators was no better than predicting none.", "caveats": ["By our own rule, a cell is partly crystallised if its cations' strongest Bragg peak is over half a perfect crystal's. Glassy ones have 0.15 to 0.4 of it, and some lie between.", "The hybrid's gaps of these glasses can miss those of real films by about 2 eV either way. Silica's is 9.9 eV against a measured 8.9 (Afanas'ev and Stesmans, 2000), and MgO's barriers on GaN are 2.3 eV for holes and 0.1 for electrons, against a measured 1.2 and 2.8 (Supardan and colleagues, 2019)."], "against_photoemission": "This very pair wasn't compared. In the check's Ta₂O₅ on GaN, the insulator's conduction edge over the channel's valence edge is 0.78 eV above one group's measured value, and the barrier for holes is 0.44 eV above one group's measured value. Nitrogen moves the valence edge, and this design may miss by another amount.", "quench_ps": 13.8, "partly_crystallised": false, "strongest_bragg_peak_of_the_cations": 0.245, "barriers_ev": {"electrons": 1.309, "holes": 0.599}, "r2scan_gap_at_one_k_point_ev": 2.241, "largest_force_left_ev_angstrom": 0.052, "structure_from_learned_potential": {"lattice_angstrom": [[9.567, 5.524, 0.0], [-9.567, 5.524, 0.0], [0.0, 0.0, 44.38]], "sites_fractional": [["Ga", 0.0015, 0.4981, 0.633], ["Ga", 0.1647, 0.8313, 0.6336], ["Ga", 0.9983, 0.0028, 0.6341], ["Ga", 0.1705, 0.3338, 0.6304], ["Ga", 0.3342, 0.6647, 0.6326], ["Ga", 0.3309, 0.1642, 0.6314], ["Ga", 0.4981, 0.4971, 0.6346], ["Ga", 0.6676, 0.8282, 0.6317], ["Ga", 0.4979, 0.998, 0.6313], ["Ga", 0.6642, 0.331, 0.6304], ["Ga", 0.8313, 0.6609, 0.6297], ["Ga", 0.8294, 0.1631, 0.6315], ["N", 0.1659, 0.6658, 0.6179], ["N", 0.3292, 0.9965, 0.6177], ["N", 0.1642, 0.1642, 0.6177], ["N", 0.3372, 0.5016, 0.6173], ["N", 0.5019, 0.8315, 0.6181], ["N", 0.4971, 0.3324, 0.6171], ["N", 0.6645, 0.6606, 0.6171], ["N", 0.8316, 0.997, 0.6177], ["N", 0.664, 0.1636, 0.6174], ["N", 0.8352, 0.4952, 0.6173], ["N", 0.9991, 0.8347, 0.6195], ["N", 0.9992, 0.3309, 0.6183], ["Ga", 0.1667, 0.6668, 0.5741], ["Ga", 0.3325, 0.9995, 0.5738], ["Ga", 0.1661, 0.1659, 0.5737], ["Ga", 0.335, 0.501, 0.5737], ["Ga", 0.5003, 0.8328, 0.574], ["Ga", 0.4993, 0.334, 0.5737], ["Ga", 0.6654, 0.6652, 0.5736], ["Ga", 0.8333, 0.9992, 0.5739], ["Ga", 0.6662, 0.166, 0.5734], ["Ga", 0.834, 0.499, 0.5734], ["Ga", 0.0008, 0.8345, 0.5744], ["Ga", 0.9999, 0.3334, 0.5739], ["N", 0.0, 0.5, 0.5593], ["N", 0.1667, 0.8333, 0.5593], ["N", 0.0, 0.0, 0.5593], ["N", 0.1667, 0.3333, 0.5593], ["N", 0.3333, 0.6667, 0.5593], ["N", 0.3333, 0.1667, 0.5593], ["N", 0.5, 0.5, 0.5593], ["N", 0.6667, 0.8333, 0.5593], ["N", 0.5, 0.0, 0.5593], ["N", 0.6667, 0.3333, 0.5593], ["N", 0.8333, 0.6667, 0.5593], ["N", 0.8333, 0.1667, 0.5593], ["Ga", 0.0, 0.5, 0.5152], ["Ga", 0.1667, 0.8333, 0.5152], ["Ga", 0.0, 0.0, 0.5152], ["Ga", 0.1667, 0.3333, 0.5152], ["Ga", 0.3333, 0.6667, 0.5152], ["Ga", 0.3333, 0.1667, 0.5152], ["Ga", 0.5, 0.5, 0.5152], ["Ga", 0.6667, 0.8333, 0.5152], ["Ga", 0.5, 0.0, 0.5152], ["Ga", 0.6667, 0.3333, 0.5152], ["Ga", 0.8333, 0.6667, 0.5152], ["Ga", 0.8333, 0.1667, 0.5152], ["N", 0.1667, 0.6667, 0.5008], ["N", 0.3333, 1.0, 0.5008], ["N", 0.1667, 0.1667, 0.5008], ["N", 0.3333, 0.5, 0.5008], ["N", 0.5, 0.8333, 0.5008], ["N", 0.5, 0.3333, 0.5008], ["N", 0.6667, 0.6667, 0.5008], ["N", 0.8333, 1.0, 0.5008], ["N", 0.6667, 0.1667, 0.5008], ["N", 0.8333, 0.5, 0.5008], ["N", 0.0, 0.8333, 0.5008], ["N", 1.0, 0.3333, 0.5008], ["Ga", 0.1667, 0.6667, 0.4567], ["Ga", 0.3333, 1.0, 0.4567], ["Ga", 0.1667, 0.1667, 0.4567], ["Ga", 0.3333, 0.5, 0.4567], ["Ga", 0.5, 0.8333, 0.4567], ["Ga", 0.5, 0.3333, 0.4567], ["Ga", 0.6667, 0.6667, 0.4567], ["Ga", 0.8333, 1.0, 0.4567], ["Ga", 0.6667, 0.1667, 0.4567], ["Ga", 0.8333, 0.5, 0.4567], ["Ga", 0.0, 0.8333, 0.4567], ["Ga", 1.0, 0.3333, 0.4567], ["N", 0.0, 0.5, 0.4422], ["N", 0.1667, 0.8333, 0.4422], ["N", 0.0, 0.0, 0.4422], ["N", 0.1667, 0.3333, 0.4422], ["N", 0.3333, 0.6667, 0.4422], ["N", 0.3333, 0.1667, 0.4422], ["N", 0.5, 0.5, 0.4422], ["N", 0.6667, 0.8333, 0.4422], ["N", 0.5, 0.0, 0.4422], ["N", 0.6667, 0.3333, 0.4422], ["N", 0.8333, 0.6667, 0.4422], ["N", 0.8333, 0.1667, 0.4422], ["Ga", 0.0, 0.5, 0.3981], ["Ga", 0.1667, 0.8333, 0.3981], ["Ga", 0.0, 0.0, 0.3981], ["Ga", 0.1667, 0.3333, 0.3981], ["Ga", 0.3333, 0.6667, 0.3981], ["Ga", 0.3333, 0.1667, 0.3981], ["Ga", 0.5, 0.5, 0.3981], ["Ga", 0.6667, 0.8333, 0.3981], ["Ga", 0.5, 0.0, 0.3981], ["Ga", 0.6667, 0.3333, 0.3981], ["Ga", 0.8333, 0.6667, 0.3981], ["Ga", 0.8333, 0.1667, 0.3981], ["N", 0.1667, 0.6667, 0.3837], ["N", 0.3333, 1.0, 0.3837], ["N", 0.1667, 0.1667, 0.3837], ["N", 0.3333, 0.5, 0.3837], ["N", 0.5, 0.8333, 0.3837], ["N", 0.5, 0.3333, 0.3837], ["N", 0.6667, 0.6667, 0.3837], ["N", 0.8333, 1.0, 0.3837], ["N", 0.6667, 0.1667, 0.3837], ["N", 0.8333, 0.5, 0.3837], ["N", 0.0, 0.8333, 0.3837], ["N", 1.0, 0.3333, 0.3837], ["H", 0.3333, 1.0, 0.3607], ["H", 0.1667, 0.1667, 0.3607], ["H", 0.3333, 0.5, 0.3607], ["H", 0.5, 0.8333, 0.3607], ["H", 0.6667, 0.6667, 0.3607], ["H", 0.6667, 0.1667, 0.3607], ["H", 0.8333, 0.5, 0.3607], ["H", 0.0, 0.8333, 0.3607], ["H", 1.0, 0.3333, 0.3607], ["Ga", 0.9992, 0.4997, 0.0031], ["Ga", 0.1657, 0.8342, 0.0072], ["Ga", 0.003, 0.0056, 0.0022], ["Ga", 0.1618, 0.3318, 0.0007], ["Ga", 0.342, 0.6689, 0.9973], ["Ga", 0.3358, 0.1735, 0.0004], ["Ga", 0.4987, 0.5015, 0.0], ["Ga", 0.6689, 0.8359, 0.9977], ["Ga", 0.5031, 0.0031, 0.9997], ["Ga", 0.6673, 0.3418, 0.9976], ["Ga", 0.8325, 0.6703, 0.998], ["Ga", 0.8308, 0.1706, 0.0023], ["N", 0.1737, 0.6695, 0.0134], ["N", 0.3343, 0.0027, 0.0134], ["N", 0.1697, 0.1693, 0.0155], ["N", 0.3305, 0.4998, 0.0138], ["N", 0.5025, 0.8357, 0.0139], ["N", 0.5022, 0.3385, 0.015], ["N", 0.6666, 0.6693, 0.0137], ["N", 0.8327, 0.0021, 0.0147], ["N", 0.6632, 0.1736, 0.0144], ["N", 0.8328, 0.5052, 0.0146], ["N", 0.9993, 0.834, 0.0155], ["N", 0.9977, 0.3342, 0.0166], ["Ga", 0.1685, 0.6657, 0.0589], ["Ga", 0.3356, 0.0024, 0.0589], ["Ga", 0.1674, 0.1673, 0.0589], ["Ga", 0.3332, 0.5, 0.058], ["Ga", 0.5007, 0.8333, 0.0578], ["Ga", 0.5015, 0.335, 0.0584], ["Ga", 0.6668, 0.6672, 0.0578], ["Ga", 0.8322, 0.9995, 0.0585], ["Ga", 0.6663, 0.1687, 0.0583], ["Ga", 0.8318, 0.5002, 0.0582], ["Ga", 0.9979, 0.8325, 0.0595], ["Ga", 0.9998, 0.3327, 0.0595], ["N", 0.0, 0.5, 0.0729], ["N", 0.1667, 0.8333, 0.0729], ["N", 0.0, 0.0, 0.0729], ["N", 0.1667, 0.3333, 0.0729], ["N", 0.3333, 0.6667, 0.0729], ["N", 0.3333, 0.1667, 0.0729], ["N", 0.5, 0.5, 0.0729], ["N", 0.6667, 0.8333, 0.0729], ["N", 0.5, 0.0, 0.0729], ["N", 0.6667, 0.3333, 0.0729], ["N", 0.8333, 0.6667, 0.0729], ["N", 0.8333, 0.1667, 0.0729], ["Ga", 0.0, 0.5, 0.117], ["Ga", 0.1667, 0.8333, 0.117], ["Ga", 0.0, 0.0, 0.117], ["Ga", 0.1667, 0.3333, 0.117], ["Ga", 0.3333, 0.6667, 0.117], ["Ga", 0.3333, 0.1667, 0.117], ["Ga", 0.5, 0.5, 0.117], ["Ga", 0.6667, 0.8333, 0.117], ["Ga", 0.5, 0.0, 0.117], ["Ga", 0.6667, 0.3333, 0.117], ["Ga", 0.8333, 0.6667, 0.117], ["Ga", 0.8333, 0.1667, 0.117], ["N", 0.1667, 0.6667, 0.1315], ["N", 0.3333, 1.0, 0.1315], ["N", 0.1667, 0.1667, 0.1315], ["N", 0.3333, 0.5, 0.1315], ["N", 0.5, 0.8333, 0.1315], ["N", 0.5, 0.3333, 0.1315], ["N", 0.6667, 0.6667, 0.1315], ["N", 0.8333, 1.0, 0.1315], ["N", 0.6667, 0.1667, 0.1315], ["N", 0.8333, 0.5, 0.1315], ["N", 0.0, 0.8333, 0.1315], ["N", 1.0, 0.3333, 0.1315], ["Ga", 0.1667, 0.6667, 0.1756], ["Ga", 0.3333, 1.0, 0.1756], ["Ga", 0.1667, 0.1667, 0.1756], ["Ga", 0.3333, 0.5, 0.1756], ["Ga", 0.5, 0.8333, 0.1756], ["Ga", 0.5, 0.3333, 0.1756], ["Ga", 0.6667, 0.6667, 0.1756], ["Ga", 0.8333, 1.0, 0.1756], ["Ga", 0.6667, 0.1667, 0.1756], ["Ga", 0.8333, 0.5, 0.1756], ["Ga", 0.0, 0.8333, 0.1756], ["Ga", 1.0, 0.3333, 0.1756], ["N", 0.0, 0.5, 0.19], ["N", 0.1667, 0.8333, 0.19], ["N", 0.0, 0.0, 0.19], ["N", 0.1667, 0.3333, 0.19], ["N", 0.3333, 0.6667, 0.19], ["N", 0.3333, 0.1667, 0.19], ["N", 0.5, 0.5, 0.19], ["N", 0.6667, 0.8333, 0.19], ["N", 0.5, 0.0, 0.19], ["N", 0.6667, 0.3333, 0.19], ["N", 0.8333, 0.6667, 0.19], ["N", 0.8333, 0.1667, 0.19], ["Ga", 0.0, 0.5, 0.2341], ["Ga", 0.1667, 0.8333, 0.2341], ["Ga", 0.0, 0.0, 0.2341], ["Ga", 0.1667, 0.3333, 0.2341], ["Ga", 0.3333, 0.6667, 0.2341], ["Ga", 0.3333, 0.1667, 0.2341], ["Ga", 0.5, 0.5, 0.2341], ["Ga", 0.6667, 0.8333, 0.2341], ["Ga", 0.5, 0.0, 0.2341], ["Ga", 0.6667, 0.3333, 0.2341], ["Ga", 0.8333, 0.6667, 0.2341], ["Ga", 0.8333, 0.1667, 0.2341], ["N", 0.1667, 0.6667, 0.2485], ["N", 0.3333, 1.0, 0.2485], ["N", 0.1667, 0.1667, 0.2485], ["N", 0.3333, 0.5, 0.2485], ["N", 0.5, 0.8333, 0.2485], ["N", 0.5, 0.3333, 0.2485], ["N", 0.6667, 0.6667, 0.2485], ["N", 0.8333, 1.0, 0.2485], ["N", 0.6667, 0.1667, 0.2485], ["N", 0.8333, 0.5, 0.2485], ["N", 0.0, 0.8333, 0.2485], ["N", 1.0, 0.3333, 0.2485], ["H", 0.3333, 1.0, 0.2715], ["H", 0.1667, 0.1667, 0.2715], ["H", 0.3333, 0.5, 0.2715], ["H", 0.5, 0.8333, 0.2715], ["H", 0.6667, 0.6667, 0.2715], ["H", 0.6667, 0.1667, 0.2715], ["H", 0.8333, 0.5, 0.2715], ["H", 0.0, 0.8333, 0.2715], ["H", 1.0, 0.3333, 0.2715], ["O", 0.5581, 0.5113, 0.9054], ["O", 0.523, 0.1998, 0.7253], ["O", 0.8708, 0.0509, 0.92], ["N", 0.1484, 0.2175, 0.7949], ["O", 0.8032, 0.2916, 0.8491], ["O", 0.9828, 0.869, 0.9025], ["O", 0.0629, 0.7005, 0.9164], ["Ta", 0.7317, 0.317, 0.8852], ["Hf", 0.9759, 0.2611, 0.9315], ["O", 0.8254, 0.6322, 0.6714], ["Ta", 0.3029, 0.7692, 0.8346], ["O", 0.4008, 0.4952, 0.7873], ["Ta", 0.1785, 0.1424, 0.7581], ["O", 0.9916, 0.495, 0.9623], ["O", 0.8023, 0.3584, 0.7834], ["N", 0.1783, 0.6721, 0.8711], ["O", 0.946, 0.5489, 0.8233], ["N", 0.2813, 0.5332, 0.7334], ["O", 0.9989, 0.023, 0.7411], ["O", 0.4451, 0.8648, 0.7321], ["O", 0.6076, 0.4554, 0.7278], ["Ta", 0.6185, 0.9832, 0.7529], ["O", 0.8883, 0.1788, 0.8052], ["Ta", 0.2449, 0.3995, 0.8133], ["N", 0.6783, 0.8343, 0.9542], ["O", 0.8032, 0.1672, 0.9612], ["O", 0.1082, 0.4617, 0.7893], ["O", 0.6903, 0.1334, 0.9012], ["Ta", 0.681, 0.6548, 0.6959], ["O", 0.8536, 0.4728, 0.7269], ["Ta", 0.6223, 0.8304, 0.8663], ["N", 0.2685, 0.0487, 0.7724], ["O", 0.0628, 0.7015, 0.7742], ["O", 0.3876, 0.6672, 0.9568], ["O", 0.551, 0.3123, 0.7797], ["O", 0.2015, 0.3711, 0.6711], ["O", 0.4947, 0.5029, 0.9574], ["Ta", 0.9053, 0.5638, 0.936], ["O", 0.6868, 0.7954, 0.6725], ["Ta", 0.3294, 0.8183, 0.6947], ["Ta", 0.6946, 0.587, 0.8705], ["N", 0.5196, 0.4936, 0.6781], ["O", 0.8167, 0.1454, 0.6727], ["O", 0.9528, 0.9084, 0.798], ["O", 0.4857, 0.8769, 0.8492], ["O", 0.3931, 0.608, 0.8951], ["O", 0.1213, 0.3816, 0.9022], ["O", 0.5224, 0.9981, 0.9586], ["O", 0.7559, 0.9666, 0.7249], ["O", 0.1099, 0.2952, 0.962], ["O", 0.6666, 0.3836, 0.9562], ["Ta", 0.2808, 0.1699, 0.8664], ["O", 0.7961, 0.5231, 0.8988], ["O", 0.1574, 0.8124, 0.6764], ["O", 0.326, 0.7678, 0.7927], ["Ta", 0.4911, 0.3374, 0.9321], ["O", 0.7867, 0.9666, 0.8513], ["Hf", 0.2009, 0.6312, 0.7631], ["Ta", 0.2169, 0.5226, 0.8746], ["O", 0.1546, 0.6769, 0.7216], ["O", 0.0252, 0.288, 0.7161], ["O", 0.32, 0.252, 0.904], ["O", 0.6905, 0.8986, 0.7787], ["O", 0.6142, 0.6895, 0.7347], ["O", 0.6488, 0.4177, 0.8548], ["O", 0.639, 0.3154, 0.6713], ["Ta", 0.1644, 0.4753, 0.6974], ["O", 0.7223, 0.1733, 0.742], ["O", 0.1523, 0.8243, 0.8319], ["O", 0.0911, 0.3804, 0.8424], ["N", 0.8554, 0.6919, 0.9554], ["O", 0.4585, 0.9663, 0.6719], ["Ta", 0.8732, 0.8731, 0.9338], ["O", 0.395, 0.1452, 0.8354], ["O", 0.5564, 0.8575, 0.9062], ["O", 0.3354, 0.1744, 0.6728], ["Hf", 0.4401, 0.4967, 0.7444], ["O", 0.9952, 0.0373, 0.6753], ["Ta", 0.9106, 0.1046, 0.7015], ["Ta", 0.0821, 0.7986, 0.8777], ["O", 0.8673, 0.7416, 0.7221], ["O", 0.5513, 0.255, 0.9026], ["Hf", 0.9581, 0.0605, 0.8225], ["O", 0.5362, 0.0412, 0.7857], ["Ta", 0.5173, 0.6617, 0.9303], ["Ta", 0.4362, 0.134, 0.7943], ["O", 0.3743, 0.2066, 0.9603], ["O", 0.3167, 0.2872, 0.7335], ["Ta", 0.4938, 0.3015, 0.6941], ["O", 0.8943, 0.7181, 0.8542], ["O", 0.7078, 0.76, 0.8989], ["O", 0.3203, 0.3495, 0.8463], ["O", 0.32, 0.6009, 0.8348], ["Hf", 0.9683, 0.644, 0.7027], ["Ta", 0.9208, 0.3609, 0.8134], ["Ta", 0.6645, 0.0121, 0.9339], ["O", 0.882, 0.3764, 0.9139], ["Hf", 0.8161, 0.8324, 0.7582], ["O", 0.0053, 0.9851, 0.9618], ["Ta", 0.6933, 0.3358, 0.7472], ["Ta", 0.9594, 0.7096, 0.8059], ["N", 0.3186, 0.6638, 0.6754], ["O", 0.0168, 0.5065, 0.6759], ["O", 0.2355, 0.9774, 0.881], ["O", 0.0941, 0.0964, 0.8559], ["O", 0.6044, 0.669, 0.847], ["O", 0.7972, 0.6641, 0.7836]]}, "structure_after_r2scan": {"lattice_angstrom": [[9.567, 5.524, 0.0], [-9.567, 5.524, 0.0], [0.0, 0.0, 44.38]], "sites_fractional": [["Ga", 0.0014, 0.4978, 0.633], ["Ga", 0.1649, 0.8309, 0.6338], ["Ga", 0.9985, 0.0033, 0.6341], ["Ga", 0.1707, 0.3344, 0.6304], ["Ga", 0.3339, 0.6648, 0.6325], ["Ga", 0.3311, 0.1643, 0.6313], ["Ga", 0.4986, 0.4969, 0.6343], ["Ga", 0.6679, 0.8278, 0.6318], ["Ga", 0.4976, 0.9972, 0.6314], ["Ga", 0.6642, 0.3306, 0.6303], ["Ga", 0.8317, 0.661, 0.63], ["Ga", 0.8295, 0.1626, 0.6317], ["N", 0.1656, 0.6656, 0.6178], ["N", 0.3293, 0.9963, 0.6177], ["N", 0.1646, 0.1647, 0.6177], ["N", 0.3376, 0.5018, 0.6172], ["N", 0.5024, 0.8314, 0.6181], ["N", 0.4975, 0.332, 0.6169], ["N", 0.6654, 0.6608, 0.617], ["N", 0.8317, 0.9968, 0.6178], ["N", 0.664, 0.1629, 0.6174], ["N", 0.8352, 0.4953, 0.6173], ["N", 0.9995, 0.8349, 0.6196], ["N", 0.999, 0.3306, 0.6183], ["Ga", 0.1666, 0.6667, 0.5741], ["Ga", 0.3324, 0.9993, 0.5739], ["Ga", 0.1662, 0.1661, 0.5738], ["Ga", 0.3351, 0.501, 0.5737], ["Ga", 0.5004, 0.8328, 0.574], ["Ga", 0.4993, 0.334, 0.5736], ["Ga", 0.6656, 0.6653, 0.5736], ["Ga", 0.8333, 0.9993, 0.574], ["Ga", 0.6662, 0.1659, 0.5736], ["Ga", 0.8341, 0.4992, 0.5735], ["Ga", 0.0008, 0.8345, 0.5746], ["Ga", 0.9998, 0.3334, 0.574], ["N", 0.0, 0.5, 0.5593], ["N", 0.1667, 0.8333, 0.5593], ["N", 0.0, 0.0, 0.5593], ["N", 0.1667, 0.3333, 0.5593], ["N", 0.3333, 0.6667, 0.5593], ["N", 0.3333, 0.1667, 0.5593], ["N", 0.5, 0.5, 0.5593], ["N", 0.6667, 0.8333, 0.5593], ["N", 0.5, 0.0, 0.5593], ["N", 0.6667, 0.3333, 0.5593], ["N", 0.8333, 0.6667, 0.5593], ["N", 0.8333, 0.1667, 0.5593], ["Ga", 0.0, 0.5, 0.5152], ["Ga", 0.1667, 0.8333, 0.5152], ["Ga", 0.0, 0.0, 0.5152], ["Ga", 0.1667, 0.3333, 0.5152], ["Ga", 0.3333, 0.6667, 0.5152], ["Ga", 0.3333, 0.1667, 0.5152], ["Ga", 0.5, 0.5, 0.5152], ["Ga", 0.6667, 0.8333, 0.5152], ["Ga", 0.5, 0.0, 0.5152], ["Ga", 0.6667, 0.3333, 0.5152], ["Ga", 0.8333, 0.6667, 0.5152], ["Ga", 0.8333, 0.1667, 0.5152], ["N", 0.1667, 0.6667, 0.5008], ["N", 0.3333, 1.0, 0.5008], ["N", 0.1667, 0.1667, 0.5008], ["N", 0.3333, 0.5, 0.5008], ["N", 0.5, 0.8333, 0.5008], ["N", 0.5, 0.3333, 0.5008], ["N", 0.6667, 0.6667, 0.5008], ["N", 0.8333, 1.0, 0.5008], ["N", 0.6667, 0.1667, 0.5008], ["N", 0.8333, 0.5, 0.5008], ["N", 0.0, 0.8333, 0.5008], ["N", 1.0, 0.3333, 0.5008], ["Ga", 0.1667, 0.6667, 0.4567], ["Ga", 0.3333, 1.0, 0.4567], ["Ga", 0.1667, 0.1667, 0.4567], ["Ga", 0.3333, 0.5, 0.4567], ["Ga", 0.5, 0.8333, 0.4567], ["Ga", 0.5, 0.3333, 0.4567], ["Ga", 0.6667, 0.6667, 0.4567], ["Ga", 0.8333, 1.0, 0.4567], ["Ga", 0.6667, 0.1667, 0.4567], ["Ga", 0.8333, 0.5, 0.4567], ["Ga", 0.0, 0.8333, 0.4567], ["Ga", 1.0, 0.3333, 0.4567], ["N", 0.0, 0.5, 0.4422], ["N", 0.1667, 0.8333, 0.4422], ["N", 0.0, 0.0, 0.4422], ["N", 0.1667, 0.3333, 0.4422], ["N", 0.3333, 0.6667, 0.4422], ["N", 0.3333, 0.1667, 0.4422], ["N", 0.5, 0.5, 0.4422], ["N", 0.6667, 0.8333, 0.4422], ["N", 0.5, 0.0, 0.4422], ["N", 0.6667, 0.3333, 0.4422], ["N", 0.8333, 0.6667, 0.4422], ["N", 0.8333, 0.1667, 0.4422], ["Ga", 0.0, 0.5, 0.3981], ["Ga", 0.1667, 0.8333, 0.3981], ["Ga", 0.0, 0.0, 0.3981], ["Ga", 0.1667, 0.3333, 0.3981], ["Ga", 0.3333, 0.6667, 0.3981], ["Ga", 0.3333, 0.1667, 0.3981], ["Ga", 0.5, 0.5, 0.3981], ["Ga", 0.6667, 0.8333, 0.3981], ["Ga", 0.5, 0.0, 0.3981], ["Ga", 0.6667, 0.3333, 0.3981], ["Ga", 0.8333, 0.6667, 0.3981], ["Ga", 0.8333, 0.1667, 0.3981], ["N", 0.1667, 0.6667, 0.3837], ["N", 0.3333, 1.0, 0.3837], ["N", 0.1667, 0.1667, 0.3837], ["N", 0.3333, 0.5, 0.3837], ["N", 0.5, 0.8333, 0.3837], ["N", 0.5, 0.3333, 0.3837], ["N", 0.6667, 0.6667, 0.3837], ["N", 0.8333, 1.0, 0.3837], ["N", 0.6667, 0.1667, 0.3837], ["N", 0.8333, 0.5, 0.3837], ["N", 0.0, 0.8333, 0.3837], ["N", 1.0, 0.3333, 0.3837], ["H", 0.3333, 1.0, 0.3607], ["H", 0.1667, 0.1667, 0.3607], ["H", 0.3333, 0.5, 0.3607], ["H", 0.5, 0.8333, 0.3607], ["H", 0.6667, 0.6667, 0.3607], ["H", 0.6667, 0.1667, 0.3607], ["H", 0.8333, 0.5, 0.3607], ["H", 0.0, 0.8333, 0.3607], ["H", 1.0, 0.3333, 0.3607], ["Ga", 0.9994, 0.4988, 0.0026], ["Ga", 0.1661, 0.8343, 0.0067], ["Ga", 0.0032, 0.0052, 0.0019], ["Ga", 0.1622, 0.3316, 0.0003], ["Ga", 0.3424, 0.6682, 0.9973], ["Ga", 0.3364, 0.1728, 0.0003], ["Ga", 0.4987, 0.5008, 0.9999], ["Ga", 0.6691, 0.835, 0.9975], ["Ga", 0.5034, 0.0025, 0.9996], ["Ga", 0.6676, 0.3418, 0.997], ["Ga", 0.8331, 0.6704, 0.9977], ["Ga", 0.8306, 0.1698, 0.0021], ["N", 0.1737, 0.6691, 0.0131], ["N", 0.335, 0.0024, 0.0135], ["N", 0.1704, 0.1692, 0.0152], ["N", 0.331, 0.4993, 0.0139], ["N", 0.5028, 0.8353, 0.0139], ["N", 0.5032, 0.3383, 0.0148], ["N", 0.6666, 0.6684, 0.0137], ["N", 0.8331, 0.0019, 0.0146], ["N", 0.6636, 0.1736, 0.0142], ["N", 0.8335, 0.5048, 0.0143], ["N", 0.9997, 0.834, 0.0154], ["N", 0.9979, 0.3334, 0.0163], ["Ga", 0.1685, 0.6656, 0.0587], ["Ga", 0.3356, 0.0022, 0.0588], ["Ga", 0.1675, 0.1675, 0.0587], ["Ga", 0.3332, 0.4998, 0.0579], ["Ga", 0.5009, 0.8333, 0.0577], ["Ga", 0.5017, 0.3349, 0.0582], ["Ga", 0.6667, 0.6671, 0.0577], ["Ga", 0.8322, 0.9995, 0.0583], ["Ga", 0.6662, 0.1687, 0.0581], ["Ga", 0.8317, 0.5002, 0.058], ["Ga", 0.9978, 0.8326, 0.0593], ["Ga", 0.9997, 0.3327, 0.0593], ["N", 0.0, 0.5, 0.0729], ["N", 0.1667, 0.8333, 0.0729], ["N", 0.0, 0.0, 0.0729], ["N", 0.1667, 0.3333, 0.0729], ["N", 0.3333, 0.6667, 0.0729], ["N", 0.3333, 0.1667, 0.0729], ["N", 0.5, 0.5, 0.0729], ["N", 0.6667, 0.8333, 0.0729], ["N", 0.5, 0.0, 0.0729], ["N", 0.6667, 0.3333, 0.0729], ["N", 0.8333, 0.6667, 0.0729], ["N", 0.8333, 0.1667, 0.0729], ["Ga", 0.0, 0.5, 0.117], ["Ga", 0.1667, 0.8333, 0.117], ["Ga", 0.0, 0.0, 0.117], ["Ga", 0.1667, 0.3333, 0.117], ["Ga", 0.3333, 0.6667, 0.117], ["Ga", 0.3333, 0.1667, 0.117], ["Ga", 0.5, 0.5, 0.117], ["Ga", 0.6667, 0.8333, 0.117], ["Ga", 0.5, 0.0, 0.117], ["Ga", 0.6667, 0.3333, 0.117], ["Ga", 0.8333, 0.6667, 0.117], ["Ga", 0.8333, 0.1667, 0.117], ["N", 0.1667, 0.6667, 0.1315], ["N", 0.3333, 1.0, 0.1315], ["N", 0.1667, 0.1667, 0.1315], ["N", 0.3333, 0.5, 0.1315], ["N", 0.5, 0.8333, 0.1315], ["N", 0.5, 0.3333, 0.1315], ["N", 0.6667, 0.6667, 0.1315], ["N", 0.8333, 1.0, 0.1315], ["N", 0.6667, 0.1667, 0.1315], ["N", 0.8333, 0.5, 0.1315], ["N", 0.0, 0.8333, 0.1315], ["N", 1.0, 0.3333, 0.1315], ["Ga", 0.1667, 0.6667, 0.1756], ["Ga", 0.3333, 1.0, 0.1756], ["Ga", 0.1667, 0.1667, 0.1756], ["Ga", 0.3333, 0.5, 0.1756], ["Ga", 0.5, 0.8333, 0.1756], ["Ga", 0.5, 0.3333, 0.1756], ["Ga", 0.6667, 0.6667, 0.1756], ["Ga", 0.8333, 1.0, 0.1756], ["Ga", 0.6667, 0.1667, 0.1756], ["Ga", 0.8333, 0.5, 0.1756], ["Ga", 0.0, 0.8333, 0.1756], ["Ga", 1.0, 0.3333, 0.1756], ["N", 0.0, 0.5, 0.19], ["N", 0.1667, 0.8333, 0.19], ["N", 0.0, 0.0, 0.19], ["N", 0.1667, 0.3333, 0.19], ["N", 0.3333, 0.6667, 0.19], ["N", 0.3333, 0.1667, 0.19], ["N", 0.5, 0.5, 0.19], ["N", 0.6667, 0.8333, 0.19], ["N", 0.5, 0.0, 0.19], ["N", 0.6667, 0.3333, 0.19], ["N", 0.8333, 0.6667, 0.19], ["N", 0.8333, 0.1667, 0.19], ["Ga", 0.0, 0.5, 0.2341], ["Ga", 0.1667, 0.8333, 0.2341], ["Ga", 0.0, 0.0, 0.2341], ["Ga", 0.1667, 0.3333, 0.2341], ["Ga", 0.3333, 0.6667, 0.2341], ["Ga", 0.3333, 0.1667, 0.2341], ["Ga", 0.5, 0.5, 0.2341], ["Ga", 0.6667, 0.8333, 0.2341], ["Ga", 0.5, 0.0, 0.2341], ["Ga", 0.6667, 0.3333, 0.2341], ["Ga", 0.8333, 0.6667, 0.2341], ["Ga", 0.8333, 0.1667, 0.2341], ["N", 0.1667, 0.6667, 0.2485], ["N", 0.3333, 1.0, 0.2485], ["N", 0.1667, 0.1667, 0.2485], ["N", 0.3333, 0.5, 0.2485], ["N", 0.5, 0.8333, 0.2485], ["N", 0.5, 0.3333, 0.2485], ["N", 0.6667, 0.6667, 0.2485], ["N", 0.8333, 1.0, 0.2485], ["N", 0.6667, 0.1667, 0.2485], ["N", 0.8333, 0.5, 0.2485], ["N", 0.0, 0.8333, 0.2485], ["N", 1.0, 0.3333, 0.2485], ["H", 0.3333, 1.0, 0.2715], ["H", 0.1667, 0.1667, 0.2715], ["H", 0.3333, 0.5, 0.2715], ["H", 0.5, 0.8333, 0.2715], ["H", 0.6667, 0.6667, 0.2715], ["H", 0.6667, 0.1667, 0.2715], ["H", 0.8333, 0.5, 0.2715], ["H", 0.0, 0.8333, 0.2715], ["H", 1.0, 0.3333, 0.2715], ["O", 0.5575, 0.5097, 0.9053], ["O", 0.5244, 0.1991, 0.725], ["O", 0.8693, 0.0482, 0.9197], ["N", 0.1502, 0.2153, 0.7947], ["O", 0.8018, 0.2902, 0.8489], ["O", 0.9853, 0.8684, 0.9025], ["O", 0.0528, 0.6893, 0.9155], ["Ta", 0.7291, 0.3112, 0.8853], ["Hf", 0.9767, 0.259, 0.9313], ["O", 0.8273, 0.633, 0.6716], ["Ta", 0.3061, 0.7679, 0.8349], ["O", 0.4007, 0.4972, 0.7879], ["Ta", 0.1806, 0.1419, 0.7577], ["O", 0.9891, 0.4899, 0.9618], ["O", 0.8026, 0.3536, 0.7832], ["N", 0.18, 0.6703, 0.8714], ["O", 0.9496, 0.547, 0.8223], ["N", 0.2831, 0.532, 0.7332], ["O", 0.001, 0.0219, 0.7408], ["O", 0.4475, 0.8635, 0.7323], ["O", 0.6072, 0.4542, 0.7275], ["Ta", 0.6196, 0.9815, 0.7534], ["O", 0.8891, 0.1753, 0.8044], ["Ta", 0.2444, 0.3956, 0.8135], ["N", 0.6781, 0.833, 0.9541], ["O", 0.8033, 0.1638, 0.961], ["O", 0.1086, 0.4583, 0.7891], ["O", 0.6872, 0.1275, 0.9008], ["Ta", 0.6812, 0.654, 0.6961], ["O", 0.8529, 0.47, 0.7267], ["Ta", 0.6271, 0.8316, 0.8665], ["N", 0.272, 0.0485, 0.7714], ["O", 0.0662, 0.7026, 0.7735], ["O", 0.3871, 0.6642, 0.9569], ["O", 0.5511, 0.3107, 0.7794], ["O", 0.2015, 0.3726, 0.6708], ["O", 0.4943, 0.4991, 0.9575], ["Ta", 0.8968, 0.5553, 0.9363], ["O", 0.6869, 0.7939, 0.6724], ["Ta", 0.3298, 0.8172, 0.695], ["Ta", 0.6945, 0.5839, 0.8702], ["N", 0.5216, 0.4932, 0.6775], ["O", 0.8158, 0.1432, 0.6728], ["O", 0.9566, 0.9086, 0.7978], ["O", 0.4896, 0.8757, 0.8491], ["O", 0.3911, 0.6043, 0.8957], ["O", 0.1185, 0.3736, 0.9012], ["O", 0.522, 0.9953, 0.9586], ["O", 0.756, 0.9632, 0.725], ["O", 0.1137, 0.2971, 0.9615], ["O", 0.6716, 0.3846, 0.9555], ["Ta", 0.2817, 0.1663, 0.8669], ["O", 0.7911, 0.5147, 0.8986], ["O", 0.1573, 0.8111, 0.6765], ["O", 0.3281, 0.7638, 0.7931], ["Ta", 0.4869, 0.3339, 0.9315], ["O", 0.7908, 0.9671, 0.8512], ["Hf", 0.2021, 0.6286, 0.7635], ["Ta", 0.2161, 0.5193, 0.8748], ["O", 0.1546, 0.6706, 0.7213], ["O", 0.025, 0.2881, 0.7161], ["O", 0.3181, 0.2519, 0.9047], ["O", 0.6917, 0.8956, 0.7789], ["O", 0.614, 0.6865, 0.7349], ["O", 0.6467, 0.4159, 0.8541], ["O", 0.6393, 0.3151, 0.671], ["Ta", 0.1637, 0.4746, 0.6977], ["O", 0.7241, 0.1705, 0.7412], ["O", 0.1545, 0.8222, 0.8319], ["O", 0.0902, 0.3778, 0.842], ["N", 0.8555, 0.6916, 0.9551], ["O", 0.4561, 0.9637, 0.6718], ["Ta", 0.8747, 0.8722, 0.9334], ["O", 0.3933, 0.1435, 0.8354], ["O", 0.5554, 0.8528, 0.9064], ["O", 0.336, 0.1755, 0.6726], ["Hf", 0.4407, 0.4951, 0.7453], ["O", 0.9944, 0.0379, 0.6752], ["Ta", 0.9098, 0.1035, 0.7018], ["Ta", 0.0828, 0.7954, 0.8777], ["O", 0.8668, 0.7388, 0.7224], ["O", 0.5468, 0.2507, 0.902], ["Hf", 0.961, 0.0592, 0.8222], ["O", 0.5351, 0.0387, 0.7857], ["Ta", 0.5157, 0.6582, 0.9303], ["Ta", 0.4369, 0.1329, 0.7944], ["O", 0.3767, 0.2029, 0.9604], ["O", 0.3187, 0.2871, 0.7332], ["Ta", 0.4947, 0.3013, 0.694], ["O", 0.8961, 0.713, 0.8544], ["O", 0.7107, 0.7584, 0.8992], ["O", 0.319, 0.3468, 0.8467], ["O", 0.3207, 0.5991, 0.8357], ["Hf", 0.9693, 0.6435, 0.7032], ["Ta", 0.921, 0.3564, 0.8134], ["Ta", 0.6638, 0.0085, 0.934], ["O", 0.88, 0.3702, 0.9135], ["Hf", 0.818, 0.8313, 0.7584], ["O", 0.0054, 0.9854, 0.9616], ["Ta", 0.6939, 0.3326, 0.7472], ["Ta", 0.9632, 0.7082, 0.8057], ["N", 0.3185, 0.664, 0.6751], ["O", 0.0159, 0.5057, 0.6756], ["O", 0.2375, 0.9751, 0.8813], ["O", 0.0968, 0.0921, 0.8555], ["O", 0.6071, 0.6702, 0.8472], ["O", 0.8006, 0.6634, 0.7837]]}, "definitions": "The barrier for holes is the channel's valence edge less the insulator's, and that for electrons is the insulator's conduction edge less the channel's. By our own rule, the glass's valence edge passes over one filled level for every 20 anions, which in oxides usually puts it 0.2 to 0.7 eV under the highest, and with nitrogen can put it further. Its conduction edge passes over up to as many empty levels that are spread over fewer than ten atoms.", "run_times": ["r²SCAN and HSE06 on the channel's crystal (4 atoms): 11 s on 16 vCPUs (Intel Xeon).", "melt, quench and vibrations of the glass with PET-MAD, 6 runs (99 atoms): 874 to 940 s each on 4 vCPUs (Intel Xeon).", "r²SCAN relaxation of the glass in the DFT code, 6 runs (99 atoms): 133 to 1,050 s each on 16 vCPUs (AMD EPYC, Intel Xeon).", "levels of the glass in the DFT code, once with HSE06 and twice with dielectric-dependent PBE0, 6 runs (99 atoms): 275 to 479 s each on 16 vCPUs (AMD EPYC, Intel Xeon).", "melt and quench of the insulator on the channel with PET-MAD, 10 runs (275 atoms): 544 to 1,701 s each on 16 vCPUs (AMD EPYC, Intel Xeon).", "r²SCAN relaxation of the stack in the DFT code, 10 runs (365 atoms): 399 to 1,304 s each on 16 vCPUs (Intel Xeon)."]}